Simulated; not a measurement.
{"formula": "Al", "space_group": "Fm-3m", "property": "sound speeds, the Debye temperature, and rough estimates of the thermal conductivity", "method": {"name": "Christoffel's equation for sound, starting from the crystal as relaxed in revPBE", "program": "dft", "run_in": "revPBE", "by_quantity": ["Debye temperature, longitudinal speed of sound, transverse speed of sound: revPBE, from the elastic constants"], "in_general": "The elastic constants, from strained cells in the ground state's own method, give the speeds and the Debye temperature. Cahill's model gives the conductivity of a glass, and Slack's formula a rough one for the crystal, with no scattering calculated and the anharmonicity guessed from Poisson's ratio. In our test on 51 measured crystals, with r²SCAN's elastic constants, Slack's was typically off by a factor of 2.6, either way. The ground state's own program gives the stresses. Our own scripts fit the elastic constants to them, and apply the published formulas."}, "structure": {"cell": {"a": 4.06}, "sites": [["Al", "4a", 0, 0, 0]], "relaxed_in": "revPBE", "starting_structure": "a measured one from the Crystallography Open Database"}, "values": {"longitudinal_sound_speed_of_a_polycrystal_in_km/s": 6.57, "shear_sound_speed_of_a_polycrystal_in_km/s": 3.31, "Debye_mean_of_the_sound_speeds_in_km/s": 3.71, "highest_sound_speed_in_any_direction_in_km/s": 6.69, "lowest_sound_speed_in_any_direction_in_km/s": 3.07, "acoustic_impedance_of_a_polycrystal_in_MRayl": 17.6, "Debye_temperature_from_the_elastic_constants_in_K": 432, "least_lattice_thermal_conductivity_at_300_K_by_Cahill's_model_in_W/(m_K)": 0.96, "lattice_thermal_conductivity_at_300_K_by_Slack's_formula_in_W/(m_K)": null}, "notes_on_the_results": {"notes": ["Sound, from the elastic constants by the DFT code's revPBE: in a polycrystal 6.57 km/s lengthwise and 3.31 in shear, from a bulk modulus of 76.6 GPa, a shear modulus of 29.3 GPa and a density of 2.68 g/cm³. Its acoustic impedance is 17.6 MRayl.", "The three waves' speeds in km/s are 6.42, 3.48 and 3.48 along a. Over all directions they range from 3.07 to 6.69.", "Debye temperature: 432 K, from a mean speed of 3.71 km/s, which is over the single crystal's directions and weights the slowest waves most.", "Cahill's model gives 0.96 W/(m K) at 300 K for the conductivity that its lattice would have as a glass, which is roughly the least that it could have.", "In revPBE it is a metal, whose electrons carry and scatter heat, so Slack's estimate is left out."]}, "run_times": {"this_calculation": ["revPBE relaxation in a fixed cell for the elastic constants, 2 runs (1 atom, 28×28×28 k-mesh, 1 step): 4 s each on 4 vCPUs (AMD EPYC)."]}}